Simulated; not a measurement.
{"formula": "Au2TiAl", "space_group": "Fm-3m", "property": "electron–phonon coupling and superconductivity", "method": {"name": "An attempt at harmonic phonons and their coupling to the electrons by linear response in r²SCAN, without spin–orbit coupling, and then at the isotropic Eliashberg equations, with an assumed μ* of 0.13, the conventional value (arXiv:cond-mat/9604124), which we take at the phonons' root mean square energy", "program": "dft", "known_error": "In our tests, several metals that have been made had an imaginary phonon in PBEsol, and of the 48 that didn't, three had one in r²SCAN."}, "notes": ["The DFT code relaxed the crystal again in r²SCAN, where its volume is the same. Linear response gave its harmonic phonons and their coupling to the electrons, on a mesh that stands for a supercell 14 Å wide. The electrons' smearing of 0.4 eV, with which the phonons were calculated, can hide a weak charge-density wave. For the sums over the Fermi surface, the phonons and their coupling were interpolated onto a much denser mesh.", "Spin–orbit coupling is left out, which may matter with Au."], "caution": "Some of these results are doubtful; see the notes after them.", "values": {"electron_phonon_coupling_lambda": null, "superconducting_temperature_K": null}, "structure": {"cell": {"a": 6.412}, "sites": [["Au", "8c", 0.25, 0.25, 0.25], ["Ti", "4a", 0, 0, 0], ["Al", "4b", 0.5, 0.5, 0.5]], "relaxed_in": "r²SCAN", "starting_structure": "a calculated one from the Materials Project"}, "ground_state": {"method": "r²SCAN", "program": "dft", "energy_above_hull_meV_per_atom": 41, "magnetic_order": "none"}, "notes_on_the_results": {"notes": ["No value is given. In r²SCAN it has an imaginary harmonic phonon, of 1.2i meV at q = (1, 0, 0) in the reciprocal axes of the cell that is given, which is small enough to be an error of the meshes or the functional. Over the two modes of that frequency, Au has 67% of the atoms' mean square displacement, Ti 17% and Al 16%. Of the mean square motion between Au and its nearest neighbours (Al and Ti), 2% is along the bonds and the rest across them. There were 3 runs, in which the phonons' mesh, the k-points and the Fermi surface's mesh stood for supercells of the following widths. At 14, 41 and 100 Å, some phonons came out imaginary between the calculated wavevectors, and λ was 1.18. At 18, 36 and 118 Å, a calculated phonon was imaginary, at 0.5i meV. At 18, 54 and 118 Å, a calculated phonon was imaginary, at 1.2i meV. The last run that gave numbers is the one at 14, 41 and 100 Å.", "The run's numbers follow all the same. They may be far off.", "Coupling: λ = 1.18, with 0.41 states per eV per atom at r²SCAN's Fermi level. The density of states is averaged over much less than 0.1 eV, and a mean over that range differs from it. The phonons that couple have a logarithmic mean of 2.8 meV and a root mean square of 8.5 meV, so λ⟨ω²⟩ = 85 meV². That product goes inversely as the mass of the atoms that move, so it weighs light atoms most, and compares the strength of scattering only between crystals of like masses. The highest phonon is 33.4 meV.", "Phonons under 3.4 meV give half of λ. Phonons this soft may be real, or too soft. In our test, r²SCAN gave Cd such phonons, and over twice its measured λ. By wavevector, the 25% of the zone that couples most strongly gives half. The three lowest of the 12 branches give 79%. By the atoms that move, Au gives 1.00, Ti gives 0.12 and Al gives 0.06.", "Transition: the isotropic Eliashberg equations give 2.8 K with an assumed repulsion of μ* = 0.13 at the phonons' root mean square energy, 3.4 K with 0.10 and 2.3 K with 0.16. McMillan's formula gives 2.5 K, and Allen and Dynes's 2.7 K.", "The anisotropic equations, which let the gap vary over the Fermi surface as it can in a clean crystal, and follow the density of states away from the Fermi level, give 2.8 K. At a quarter of that temperature, the middle 90% of the states at the Fermi level have gaps of 0.40 to 0.60 meV, a spread of 42% of their mean.", "The coupling makes the electrons 1 + λ = 2.18 times as heavy, and with that their heat capacity over the temperature is γ = 8.42 mJ/(mol K²) per formula unit. The bands alone give a plasma energy of E = 4.6 eV and a Fermi speed of v = 0.57 × 10⁶ m/s, in the mean over directions. Without defects, the London penetration depth is then ħc√(1 + λ)/E = 63 nm. Mitrović's fit gives a superconducting gap of Δ = 0.498 meV for the isotropic transition, and so a coherence length of ħv/(πΔ(1 + λ)) = 111 nm.", "With an eighth of the points on the mesh for the Fermi surface, λ comes out 14% lower, and the transition within 0.1 K. That is usually mostly the coarser mesh's own error, and no error bar. The full mesh's density of states is within 3% of the converged one. These numbers are from the run at 14, 41 and 100 Å. The usual correction of the interpolated phonons, from a finer mesh of k-points, couldn't be had, so they are interpolated plainly, which can put λ a fifth or more off."]}, "run_times": {"this_property": ["r²SCAN single point (4 atoms, 5×5×5 k-mesh): 2 s on 4 vCPUs (AMD EPYC 9R45).", "r²SCAN relaxation (4 atoms, 8×8×8 k-mesh, 3 steps): 5 s on 4 vCPUs (Intel Xeon 6975P-C).", "r²SCAN relaxation (4 atoms, 15×15×15 k-mesh, 2 steps): 3 s on one H100 GPU.", "r²SCAN DFPT electron–phonon coupling with its ground state, Boltzmann resistivity and Eliashberg equations (4 atoms, 9×9×9 k-mesh, 3×3×3 q-mesh, 22×22×22 fine k- and q-mesh): 6.3 min on 16 vCPUs (AMD EPYC).", "r²SCAN DFPT electron–phonon coupling with its ground state, Boltzmann resistivity and Eliashberg equations, completed despite an imaginary phonon (4 atoms, 8×8×8 k-mesh, 4×4×4 q-mesh, 26×26×26 fine k- and q-mesh): 3.0 min on 16 vCPUs (AMD EPYC).", "r²SCAN DFPT electron–phonon coupling with its ground state, Boltzmann resistivity and Eliashberg equations, completed despite an imaginary phonon (4 atoms, 12×12×12 k-mesh, 4×4×4 q-mesh, 26×26×26 fine k- and q-mesh): 2.3 min on 60 vCPUs (Intel Xeon).", "Together these used 4.8 vCPU-hours and 3 s of an H100."]}}